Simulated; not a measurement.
{"formula": "Sn4OS3", "space_group": "Pmn2_1", "property": "orbital make-up of the electronic states", "method": {"name": "r²SCAN+rVV10, with Löwdin's projections of the states", "program": "our DFT code", "known_error": "In our tests on 61 crystals, our DFT code and VASP agreed within 0.05 eV on a centre and 1 point on a share nine times in ten, but another choice of orbitals often changes a share by 10 to 60% of itself, and typically moves a centre by 0.1 eV, or by 0.3 for an early metal's d and 0.7 for a metal's p."}, "notes": ["Our DFT code projects the states on free atoms' orbitals, made orthogonal by Löwdin's method, and our own script averages over energy, so counts and shares are approximate.", "A shell's centre is the mean energy of the middle 80% of its filled states, over all its element's atoms, and its marks are the means around their 10% and 90% points. Its count includes its share of the bonds, so a formally empty shell has one too.", "What a shell has below the lowest energy that is counted, as in the 2s bands of N, O and F, is left out, so its count can be short.", "Energies are from the valence-band top, and states are counted down to −12 eV, or −17 for Sn 5s. A shell may have gaps between its marks, so its centre is a mean and needn't be a level. Weight in a distant band can pull a mark far out, and the centre too.", "The shares of the highest filled and the lowest empty state are means over any states that are degenerate with them. Those within 0.3 eV can differ, since a flatter band nearby can outweigh that state.", "The rest of the states lies in shells that aren't named, such as most elements' outer s, or in no orbital, as between the atoms.", "These states are calculated without spin–orbit coupling, which would split Sn 5p."], "caution": "The crystal's structure or ground state is in some doubt; see the notes after the results.", "values": {"filled_shells": {"Sn 5s": {"electrons_per_atom": 1.7, "centre_eV": -5.91, "lower_mark_eV": -9.6, "upper_mark_eV": -1.1}, "Sn 5p": {"electrons_per_atom": 1.5, "centre_eV": -3.58, "lower_mark_eV": -6.2, "upper_mark_eV": -1.3}, "O 2p": {"electrons_per_atom": 5.0, "centre_eV": -4.45, "lower_mark_eV": -7.8, "upper_mark_eV": -2.2}, "S 3p": {"electrons_per_atom": 4.6, "centre_eV": -3.34, "lower_mark_eV": -6.6, "upper_mark_eV": -1.3}}, "shares_within_0.3_eV_of_the_valence_band_top_percent": {"S 3p": 40, "Sn 5s": 34, "Sn 5p": 20, "O 2p": 2, "the rest": 4}, "shares_within_0.3_eV_of_the_conduction_band_bottom_percent": {"Sn 5p": 70, "S 3p": 10, "Sn 5s": 5, "O 2p": 1, "the rest": 14}, "shares_of_the_highest_filled_state_percent": {"S 3p": 41, "Sn 5s": 36, "Sn 5p": 16, "O 2p": 2, "the rest": 4}, "shares_of_the_lowest_empty_state_percent": {"Sn 5p": 72, "S 3p": 14, "O 2p": 1, "Sn 5s": 1, "the rest": 11}}, "structure": {"cell": {"a": 9.858, "b": 6.798, "c": 5.945}, "sites": [["Sn", "2a", 0, 0.1115, 0], ["Sn", "2a", 0, 0.7415, 0.4617], ["Sn", "4b", 0.1883, 0.7086, 0.9625], ["O", "2a", 0, 0.6445, 0.7957], ["S", "2a", 0, 0.1051, 0.5696], ["S", "4b", 0.2166, 0.3369, 0.0504]], "relaxed_in": "r²SCAN+rVV10", "starting_structure": "a calculated one from the Alexandria database"}, "ground_state": {"method": "r²SCAN+rVV10", "program": "our DFT code", "energy_above_hull_meV_per_atom": 118, "magnetic_order": "none"}, "notes_on_the_results": {"notes": ["The remaining notes are on the crystal's structure and ground state.", "At its size, the gap in r²SCAN+rVV10 is typically 20 to 40% too narrow, by our tests, and can be under half the real one."]}, "run_times": {"this_property": ["Our DFT code, r²SCAN+rVV10 single point with density of states (16 atoms, 75 k-points, 480-point k-mesh for the density of states): 50 s on 16 vCPUs (AMD EPYC)."]}}